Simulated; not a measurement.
{"formula": "Ti3Cu4", "space_group": "I4/mmm", "property": "phonon spectrum", "method": {"name": "harmonic phonons by finite displacements in r²SCAN", "program": "Our DFT code for the forces and phonopy 4.13 for the interpolation, with our own scripts for the force constants and sums", "known_error": "In our tests of r²SCAN, 11 of 136 crystals with a measured structure had an imaginary mode, and in 7 crystals whose lowest mode was at 20i to 73i cm⁻¹, VASP's lay within 9 cm⁻¹ of it."}, "notes": ["The force constants are from frozen waves at 10 distinct wavevectors, on a superlattice that is at least 8 Å across. The softest waves were calculated again with more k-points.", "The electrons are smeared by 0.15 eV, which weakens any anomaly that comes from the Fermi surface.", "The zone's boundary is listed only where a wave doubles the cell.", "r²SCAN can invent an imaginary mode in a magnetic metal: in our test it gave a stable ferromagnet (hcp Co) a large one, in two programs.", "The k-points can move a metal's low modes far: in our tests a denser mesh raised one by half in one metal, and made a large imaginary one real in another.", "The spectrum is that of this magnetic state, and weak moments that the real metal lacks could hide an instability.", "The dispersion's lines are in the reciprocal axes of the conventional cell, and run from Γ up to the wave that doubles the primitive cell. A point with * is interpolated, which is least sure for the lowest branches, and can make a real mode imaginary. On a superlattice under 10 Å across, a low mode with * can be off by half or more, as one was in our test of HfVGe.", "A negative frequency is an imaginary one.", "Wavevectors q are in the reciprocal axes of the conventional cell.", "The remaining notes are on the crystal's structure and ground state.", "r²SCAN can give a metal moments that are too large, or that the real one lacks, and can choose the wrong order."], "caution": "Some of these results are doubtful; see the notes after them.", "values": {"has_imaginary_modes": null, "highest_frequency_cm-1": 322, "optical_frequencies_at_gamma_cm-1": [117, 117, 121, 121, 146, 180, 190, 190, 198, 204, 204, 213, 235, 235, 268, 268, 275, 322], "frequencies_at_zone_boundary_cm-1": {"q = (1/2, 1/2, 0)": [-9, 31, 77, 89, 154, 159, 165, 169, 173, 176, 180, 187, 241, 244, 250, 259, 261, 275, 282, 286, 290], "q = (0, 0, 1)": [58, 58, 62, 62, 86, 97, 161, 161, 168, 168, 191, 196, 209, 209, 218, 235, 235, 269, 269, 275, 322], "q = (1/2, 0, 1/2)": [111, 114, 114, 123, 138, 161, 164, 164, 165, 166, 167, 189, 202, 208, 208, 233, 237, 279, 295, 305, 306]}, "dispersion_cm-1": {"(ζ, 0, 0)": {"ζ = 0": [0, 0, 0, 117, 117, 121, 121, 146, 180, 190, 190, 198, 204, 204, 213, 235, 235, 268, 268, 275, 322], "ζ = 1/4*": [94, 96, 98, 107, 115, 136, 144, 155, 163, 185, 187, 187, 201, 214, 224, 227, 251, 267, 276, 295, 310], "ζ = 1/2": [110, 114, 117, 121, 144, 151, 164, 164, 165, 166, 175, 186, 202, 208, 208, 235, 236, 279, 295, 305, 306], "ζ = 3/4*": [79, 84, 116, 116, 121, 126, 152, 166, 167, 169, 178, 182, 205, 220, 223, 226, 251, 267, 276, 297, 310], "ζ = 1": [58, 58, 62, 62, 86, 97, 161, 161, 168, 168, 191, 196, 209, 209, 218, 235, 235, 269, 269, 275, 322]}, "(ζ, ζ, 0)": {"ζ = 0": [0, 0, 0, 117, 117, 121, 121, 146, 180, 190, 190, 198, 204, 204, 213, 235, 235, 268, 268, 275, 322], "ζ = 1/8*": [30, 64, 108, 113, 115, 117, 134, 167, 167, 180, 191, 191, 206, 210, 211, 243, 245, 273, 274, 277, 315], "ζ = 1/4": [35, 104, 119, 126, 128, 137, 141, 153, 158, 168, 192, 193, 209, 226, 241, 261, 264, 269, 283, 284, 298], "ζ = 3/8*": [20, 88, 93, 104, 141, 149, 154, 159, 161, 181, 189, 194, 211, 238, 259, 264, 275, 278, 278, 286, 286], "ζ = 1/2": [-9, 31, 77, 89, 154, 159, 165, 169, 173, 176, 180, 187, 241, 244, 250, 259, 261, 275, 282, 286, 290]}, "(0, 0, ζ)": {"ζ = 0": [0, 0, 0, 117, 117, 121, 121, 146, 180, 190, 190, 198, 204, 204, 213, 235, 235, 268, 268, 275, 322], "ζ = 1/4*": [15, 15, 24, 105, 105, 132, 132, 141, 183, 187, 187, 198, 205, 205, 214, 235, 235, 268, 268, 275, 322], "ζ = 1/2": [30, 30, 47, 90, 90, 128, 143, 143, 182, 182, 187, 197, 207, 207, 215, 235, 235, 268, 268, 275, 322], "ζ = 3/4*": [45, 45, 70, 75, 75, 112, 154, 154, 174, 174, 190, 197, 209, 209, 217, 235, 235, 268, 268, 275, 322], "ζ = 1": [58, 58, 62, 62, 86, 97, 161, 161, 168, 168, 191, 196, 209, 209, 218, 235, 235, 269, 269, 275, 322]}}, "density_of_states": {"bin_width_cm-1": 20, "percent_of_modes": [0, 1, 2, 2, 5, 7, 9, 10, 11, 9, 9, 6, 6, 10, 8, 4, 0], "percent_imaginary": "<0.1"}, "mean_frequency_cm-1": null, "zero_point_energy_meV_per_atom": null, "vibrational_entropy_J_per_K_mol_atoms": null, "isochoric_heat_capacity_J_per_K_mol_atoms": null}, "structure": {"cell": {"a": 3.113, "c": 19.793}, "sites": [["Ti", "2a", 0, 0, 0], ["Ti", "4e", 0, 0, 0.293], ["Cu", "4e", 0, 0, 0.1342], ["Cu", "4e", 0, 0, 0.4295]], "relaxed_in": "r²SCAN", "starting_structure": "a measured one from the Crystallography Open Database"}, "ground_state": {"method": "r²SCAN", "program": "our DFT code", "energy_above_hull_meV_per_atom": 0, "magnetic_order": "antiferromagnetic", "kind_of_order_is_decided_in_this_method": false}, "notes_on_the_results": {"notes": ["It isn't settled whether any mode is imaginary. The lowest calculated mode is 9i cm⁻¹ at q = (1/2, 1/2, 0). That mode's stiffness is within the calculation's noise of zero. It has 87% of its kinetic energy on Cu and 13% on Ti, and moves the atoms mostly perpendicular to c. Cu moves furthest.", "The sums over the modes don't count as values, since they need every mode to be real, which is in doubt. With every imaginary mode taken as a real one of the same size, the sums over the zone give a mean frequency of 189 cm⁻¹, a zero-point energy of 35.2 meV per atom, and at 298 K an entropy of 30.2 and a heat capacity of 23.1 J/(K·mol of atoms).", "The forces are those of its calculated antiferromagnetic order at 0 K.", "The remaining notes are on the crystal's structure and ground state.", "The magnetic order is undecided, since the lowest states are too close to rank with confidence."]}, "run_times": {"this_property": ["Our DFT code, r²SCAN single point, 36 runs (spin-polarised): from 23 s (14 atoms, 1,152 k-points) to 44 min (28 atoms, 256 k-points) on 16 vCPUs, summing to 7.7 h.", "Our DFT code, r²SCAN single point, 19 runs (spin-polarised): from 9.6 min to 26 min (both of those: 56 atoms, 128 k-points) on 32 vCPUs, summing to 5.3 h.", "phonopy, phonon spectrum and thermal properties from given force constants (7 atoms): 2 s on 4 vCPUs (Intel Xeon).", "phonopy, phonon density of states from given force constants (7 atoms): 2 s on 4 vCPUs (Intel Xeon).", "phonopy, phonon dispersion from given force constants (7 atoms): 1 s on 4 vCPUs (Intel Xeon).", "Together these used 295 vCPU-hours."]}}